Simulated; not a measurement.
{"property": "adsorption energy", "adsorbate": "C2H4", "adsorbate_name": "ethylene", "adsorbate_formula": "C2H4", "surface": "TiN(111), with a full layer of NH in the places of the next N", "series": ["Adsorption of the C2 hydrocarbons on TiN(111), with a full layer of NH in the places of the next N, changing the order of the C–C bond", "Adsorption of C2H4 on NHx-ended nitrides, changing the nitride", "Adsorption of C2H4 on TiN(111), changing how the surface is ended"], "definition": "The energy of the slab with one adsorbate, less those of the relaxed clean slab and the free adsorbate, so that a negative one means binding. It has no zero-point, thermal or spin–orbit term.", "method": "Plane-wave PAW DFT, with a dipole correction and Gaussian smearing of 0.2 eV, extrapolated to none. r²SCAN+rVV10 relaxed the slabs at a cutoff of 570 eV with a shifted 2×2 mesh, and their energies are single points with a shifted 3×3 mesh. rev-vdW-DF2 and vdW-DF2 each relaxed the lowest structure and its references again, with no search of its own (so a looser form may be lower in it) and with the slab scaled to its own lattice, at 510 eV (570 for vdW-DF2). The free adsorbate is in a box, at Γ with 0.01 eV of smearing. The DFT code's cutoffs are the middle of a smooth edge, and its single points have its search for lower electronic states. The slab's runs have no spin.", "slab": "The slab was cut from the bulk crystal, with 7 atomic layers, of which 4 are Ti. The lowest 3 are held at the bulk's places. A held layer of O covers its back. Its cell has 48 Ti, 48 N, 12 H and 12 O, and one adsorbate on one side, which is 1.08 per nm².", "search": "The learned potential PET-MAD with D3 and another learned potential proposed poses from 208 starts and 48 further moves. DFT took a few steps in 10 trials, and went on to relax 4. The search was for the whole molecule, and didn't look for its reactions, whose products may lie much lower. Starts were put in contact, so a barrier may lie between the gas and a structure here.", "known_errors": "This sort of face wasn't checked against measurements. On others r²SCAN+rVV10 mostly bound small adsorbates too strongly, with mean errors of 23% for atoms, radicals and CO on bare metals, 31% for other molecules there and 41% on bare conducting compounds. Against the RPA on its own structures, on Cu, Ru, Mo and TiN, r²SCAN+rVV10 bound molecules more strongly by 0.42 eV on average (44%, in 38 cases), and atoms and radicals by 0.45 eV (12%, in 17). rev-vdW-DF2 did so by 21% and 13%. In 70 random cases, two searches that were at least as thorough as this one differed by over 0.05 eV in five (by up to 1.2 eV, or about 50%), and in a sixth only one of them found a minimum with the molecule whole. So a lower structure is missed in a few per cent or more. In 25 cases, 1.3 to 2 times the area moved the energy by 0.02 eV on average (1%), and 0.19 at most. On ten metallic faces two more held layers moved CO's and O's energies by 0.06 eV on average (2%), and by 0.13 at most.", "notes": ["The full, ordered layer is an idealised ending."], "adsorption_energy_eV": {"r²SCAN+rVV10": -0.22, "rev-vdW-DF2": -0.19, "vdW-DF2": -0.21}, "agreement": "The 3 functionals agree on the sign. They span 0.03 eV, or 14% of r²SCAN+rVV10's value.", "in_r²SCAN+rVV10": {"geometry": {"about": "A bond here is a distance within 0.4 Å of the sum of two covalent radii, or 0.3 Å with H.", "binding": "No atom of it is within bonding distance of the surface, and it has no ordinary hydrogen bond.", "pair_that_comes_nearest_to_a_bond_ang": {"adsorbate H to surface H": 2.12}, "height_of_its_lowest_C_over_the_outermost_N_ang": 3.28, "its_most_changed_bonds_free_and_adsorbed_ang": {"C–C": [[1.325, 1.327]], "C–H": [[1.084, 1.086], [1.084, 1.086], [1.083, 1.084], [1.083, 1.084]]}, "largest_move_in_the_slab_but_for_H_ang": {"Ti": 0.01}, "shortest_distance_to_its_periodic_images_ang": 8.25}, "parts_of_the_energy_eV": {"straining_the_slab": 0.01, "straining_the_adsorbate": 0.0, "joining_the_two_in_those_shapes": -0.23}, "rVV10's_term_within_the_whole_eV": -0.15, "bader_charges_e": {"net_on_the_adsorbate's_atoms": 0.0}, "dipole_of_the_free_adsorbate_debye": 0.0, "work_function_clean_and_covered_eV": [2.49, 2.5], "vibrations": {"about": "Harmonic and unscaled. The slab is fixed. Modes against the surface are rough, and those under 100 cm⁻¹ aren't listed.", "free_per_cm": [3224, 3194, 3133, 3119, 1683, 1470, 1380, 1245, 1078, 973, 967, 831], "adsorbed_per_cm": [3210, 3183, 3114, 3104, 1671, 1465, 1377, 1248, 1089, 985, 977, 835, 185, 130], "change_of_zero_point_energy_on_adsorption_eV": 0.03}, "structure": {"about": "In Å, from the slab's nearest atom, with z along the outward normal.", "cell_ang": [[10.347, 0.0, 0.0], [-5.174, 8.961, 0.0], [0.0, 0.0, 31.0]], "adsorbate": ["C 0.15 -1.31 2.31", "C 1.27 -0.60 2.27", "H -0.40 -1.53 1.40", "H -0.26 -1.69 3.24", "H 1.83 -0.38 3.18", "H 1.67 -0.22 1.34"], "nearest_atoms_of_the_slab": ["H 0.00 0.00 0.00", "H 0.10 -3.13 0.01", "H 2.65 -1.65 0.01", "H 2.66 1.46 0.01", "H -2.57 -1.57 0.01", "N 0.06 -0.08 -1.01", "N 2.65 -1.58 -1.00", "N 0.06 -3.07 -1.00", "N 2.65 1.41 -1.00", "N -2.53 -1.58 -1.00", "Ti 0.92 -1.57 -2.06", "H 0.05 2.90 0.01", "H 5.23 -0.09 0.02", "Ti 0.93 1.42 -2.08", "Ti 3.51 -0.08 -2.06", "H -2.53 1.40 0.01"]}}, "as_the_other_functionals_relaxed_it": {"rev-vdW-DF2": {"lattice_longer_by_percent": 0.1, "distance_from_its_H_to_H_ang": 2.13}, "vdW-DF2": {"lattice_longer_by_percent": 2.5, "distance_from_its_H_to_H_ang": 2.27}}, "orbital_levels_from_the_vacuum_eV": {"about": "An empty level within 1.2 eV of the vacuum is left out.", "r²SCAN+rVV10": {"free_adsorbate": {"highest_filled": -6.95}}}, "runs_below": "They are those on the slab with its adsorbate, and any that ran out of memory. The references' had like inputs, and are left out with their warnings. The first steps were stopped after six on purpose, which the DFT code can call a failure.", "run_times": ["relaxations with a learned potential, and not DFT (126 atoms): 32 s on one shared H100.", "search for poses with the learned potential PET-MAD-S 1.6.0 and D3 (126 atoms): 1,560 s on 16 vCPUs (AMD EPYC).", "r²SCAN+rVV10 first steps from several poses in the DFT code, 3 runs (126 atoms): 731 to 1,383 s each on 8 vCPUs (AMD EPYC).", "r²SCAN+rVV10 relaxation, 4 runs (126 atoms): 78 to 190 s each on 8 vCPUs (AMD EPYC, Intel Xeon).", "r²SCAN+rVV10 forces at displaced structures, for vibrations, in the DFT code (126 atoms): 4,093 s on 8 vCPUs (AMD EPYC).", "run in the DFT code that needed more memory, 2 runs: 398 to 685 s each on 8 vCPUs (AMD EPYC).", "r²SCAN+rVV10 single point (126 atoms): 349 s on 16 vCPUs (AMD EPYC).", "r²SCAN+rVV10 single point, 3 runs (126 atoms): 447 to 729 s each on 8 vCPUs (AMD EPYC).", "rev-vdW-DF2 relaxation (126 atoms): 392 s on 8 vCPUs (AMD EPYC).", "rev-vdW-DF2 single point (126 atoms): 115 s on 8 vCPUs (AMD EPYC).", "vdW-DF2 relaxation (126 atoms): 781 s on 8 vCPUs (AMD EPYC).", "vdW-DF2 single point (126 atoms): 195 s on 8 vCPUs (AMD EPYC)."]}